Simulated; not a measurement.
{"formula": "C11H16NO5P", "space_group": "P2_1", "property": "orbital make-up of the electronic states", "method": {"name": "r²SCAN+rVV10, with Löwdin's projections of the states", "program": "our DFT code", "known_error": "In our tests on 61 crystals, our DFT code and VASP agreed within 0.05 eV on a centre and 1 point on a share nine times in ten, but another choice of orbitals often changes a share by 10 to 60% of itself, and typically moves a centre by 0.1 eV, or by 0.3 for an early metal's d and 0.7 for a metal's p."}, "notes": ["Our DFT code projects the states on free atoms' orbitals, made orthogonal by Löwdin's method, and our own script averages over energy, so counts and shares are approximate.", "A shell's centre is the mean energy of the middle 80% of its filled states, over all its element's atoms, and its marks are the means around their 10% and 90% points. Its count includes its share of the bonds, so a formally empty shell has one too.", "What a shell has below the lowest energy that is counted, as in the 2s bands of N, O and F, is left out, so its count can be short.", "Energies are from the valence-band top, and states are counted down to −12 eV. A shell may have gaps between its marks, so its centre is a mean and needn't be a level. Weight in a distant band can pull a mark far out, and the centre too.", "The shares of the highest filled and the lowest empty state are means over any states that are degenerate with them. Those within 0.3 eV can differ, since a flatter band nearby can outweigh that state.", "The rest of the states lies in shells that aren't named, such as most elements' outer s, or in no orbital, as between the atoms.", "The remaining notes are on the crystal's structure and ground state.", "The gap in r²SCAN+rVV10 is typically 20 to 30% too narrow, by our tests."], "caution": "The crystal's structure or ground state is in some doubt; see the notes after the results.", "values": {"filled_shells": {"C 2p": {"electrons_per_atom": 2.8, "centre_eV": -4.57, "lower_mark_eV": -9.0, "upper_mark_eV": -0.9}, "H 1s": {"electrons_per_atom": 0.6, "centre_eV": -5.81, "lower_mark_eV": -9.9, "upper_mark_eV": -2.6}, "P 3p": {"electrons_per_atom": 1.3, "centre_eV": -5.71, "lower_mark_eV": -9.4, "upper_mark_eV": -2.9}, "O 2p": {"electrons_per_atom": 4.9, "centre_eV": -3.62, "lower_mark_eV": -8.0, "upper_mark_eV": -1.3}, "N 2p": {"electrons_per_atom": 3.9, "centre_eV": -7.4, "lower_mark_eV": -9.4, "upper_mark_eV": -3.8}}, "shares_within_0.3_eV_of_the_valence_band_top_percent": {"C 2p": 95, "O 2p": 3, "H 1s": 2, "the rest": 1}, "shares_within_0.3_eV_of_the_conduction_band_bottom_percent": {"C 2p": 81, "O 2p": 5, "H 1s": 4, "the rest": 10}, "shares_of_the_highest_filled_state_percent": {"C 2p": 95, "H 1s": 2, "O 2p": 1, "the rest": 1}, "shares_of_the_lowest_empty_state_percent": {"C 2p": 80, "H 1s": 5, "O 2p": 2, "the rest": 13}}, "structure": {"cell": {"a": 6.045, "b": 6.536, "c": 15.873, "beta": 96.89}, "sites": [["C", "2a", -0.0236, 0, 0.1508], ["C", "2a", 0.0605, 0.3145, 0.8911], ["C", "2a", 0.098, 0.7368, 0.0606], ["C", "2a", 0.1711, 0.1118, 0.1456], ["C", "2a", 0.1922, 0.4757, 0.6197], ["C", "2a", 0.2057, 0.3129, 0.1911], ["C", "2a", 0.2941, 0.2889, 0.2861], ["C", "2a", 0.2936, 0.8455, 0.0556], ["C", "2a", 0.3297, 0.0314, 0.0979], ["C", "2a", 0.3715, 0.6376, 0.6161], ["C", "2a", 0.4621, 0.7194, 0.704], ["H", "2a", 0.0478, 0.3963, 0.1856], ["H", "2a", 0.1476, 0.5602, 0.8117], ["H", "2a", 0.2132, 0.2304, 0.8862], ["H", "2a", 0.1399, 0.1959, 0.6653], ["H", "2a", 0.069, 0.5927, 0.0274], ["H", "2a", 0.1465, 0.8715, 0.5804], ["H", "2a", 0.196, 0.1702, 0.3135], ["H", "2a", 0.2366, 0.7395, 0.4987], ["H", "2a", 0.3219, 0.4089, 0.1609], ["H", "2a", 0.352, 0.8405, 0.7224], ["H", "2a", 0.4078, 0.9097, 0.5547], ["H", "2a", 0.4599, 0.7512, 0.3021], ["H", "2a", 0.4526, 0.594, 0.7489], ["H", "2a", 0.419, 0.7862, 0.0186], ["H", "2a", 0.4825, 0.1158, 0.0932], ["H", "2a", 0.5071, 0.5652, 0.5871], ["P", "2a", 0.2342, 0.5222, 0.3412], ["O", "2a", 0.0048, 0.4931, 0.5825], ["O", "2a", 0.0187, 0.0277, 0.6632], ["O", "2a", 0.2641, 0.3188, 0.6667], ["O", "2a", 0.3057, 0.7065, 0.2852], ["O", "2a", 0.3577, 0.5323, 0.4294], ["N", "2a", 0.2802, 0.8014, 0.5578]], "relaxed_in": "r²SCAN+rVV10", "starting_structure": "a measured one from the Crystallography Open Database"}, "ground_state": {"method": "r²SCAN+rVV10", "program": "our DFT code", "energy_above_hull_meV_per_atom": 134, "magnetic_order": "none"}, "notes_on_the_results": {"notes": ["The remaining notes are on the crystal's structure and ground state.", "The crystal's relaxation moved far from the starting structure."]}, "run_times": {"this_property": ["Our DFT code, r²SCAN+rVV10 single point with density of states (68 atoms, 48 k-points, 324-point k-mesh for the density of states): 3.7 min on 16 vCPUs (AMD EPYC)."]}}